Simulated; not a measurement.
{"formula": "Cu2GeS3", "space_group": "Cc", "property": "relaxed structure and formation energy", "method": {"name": "r²SCAN", "program": "dft", "known_error": "On compounds other than oxides and halides in our tests, it missed measured formation enthalpies by 0.06 eV per atom and volumes by 1.6% on average. Its competing phases and elements may have used one too. Put on one zero, their energies agreed within 0.13 meV per atom in nine of ten, but about one magnetic run in fifty ended in another state."}, "notes": ["A learned potential took the relaxation's first steps, and DFT finished it. No distortion of lower symmetry was looked for, except any that an order of spins or orbitals brings, so the crystal may be unstable against one.", "The hull is built from a list of measured and predicted phases of these elements, in the same method. Most of those were relaxed by a learned potential and then loosely by DFT, which in a few left the potential's cell as it was.", "In our tests the cohesive energies of 22 transition metals missed by 0.4 eV per atom on average, and a compound carries its elements' errors in proportion.", "A label such as Cu1 counts that element's sites, in the structure's order.", "The formation energy is relative to fcc Cu, diamond Ge and orthorhombic S₈.", "r²SCAN puts Cu's and Ag's filled d levels too high, so such a compound's gap is typically 0.6 to 1.1 eV too narrow, and can close."], "caution": "Some of these results are doubtful; see the notes after them.", "structure": {"cell": {"a": 6.423, "b": 11.211, "c": 6.443, "beta": 109.05}, "sites": [["Cu", "4a", 0, 0.0848, 0], ["Cu", "4a", 0.0043, 0.2521, 0.4993], ["Ge", "4a", 0.02, 0.4126, 0.0186], ["S", "4a", 0.3796, 0.0824, 0.1328], ["S", "4a", 0.3807, 0.2471, 0.6259], ["S", "4a", 0.384, 0.4155, 0.1243]], "relaxed_in": "r²SCAN", "before_relaxation": {"source": "a calculated one from the Materials Project", "space_group": "Cc", "cell": {"a": 6.418, "b": 11.203, "c": 6.44, "beta": 109.07}, "sites": [["Cu", "4a", 0, 0.085, 0], ["Cu", "4a", 0.0053, 0.2519, 0.5002], ["Ge", "4a", 0.0206, 0.4126, 0.0192], ["S", "4a", 0.3801, 0.0823, 0.1335], ["S", "4a", 0.3818, 0.2471, 0.6272], ["S", "4a", 0.3846, 0.4156, 0.1247]]}}, "values": {"formation_energy_eV_per_atom": -0.41, "energy_above_hull_meV_per_atom": 9, "cohesive_energy_eV_per_atom": 3.83, "band_gap_eV": 0.43, "gap_is_direct": true, "least_direct_gap_eV": 0.43, "density_g_per_cm3": 4.48, "volume_Å3_per_atom": 18.28, "magnetic_order": "none", "dimensions_of_bonding": 3, "is_polar": true, "nearest_neighbours_Å": {"Ge–S": 2.21, "Cu–S": 2.27}, "neighbours": {"Cu1": "4 S (2 at 2.28, 1 at 2.29 and 1 at 2.31 Å) [CuS₄ tetrahedron]", "Cu2": "4 S at 2.27 to 2.30 Å [CuS₄ tetrahedron]", "Ge": "4 S (2 at 2.21, 1 at 2.33 and 1 at 2.35 Å) [GeS₄ tetrahedron, angles 105 to 114°]", "S1": "2 Cu at 2.30 and 2.31 Å and 2 Ge at 2.33 and 2.35 Å", "S2": "1 Ge at 2.21 Å and 3 Cu (1 at 2.27, 1 at 2.28 and 1 at 2.29 Å)", "S3": "1 Ge at 2.21 Å and 3 Cu (2 at 2.28 and 1 at 2.29 Å)"}, "shortest_distances_of_other_pairs_Å": {"Cu–Ge": 3.59, "Cu–Cu": 3.67, "Ge–Ge": 3.77}, "lowest_mixture_of_other_formulas": [{"formula": "Cu5Ge2S7", "space_group": "C2", "share_of_atoms": 0.933, "formation_energy_eV_per_atom": -0.427, "structure_is_by_analogy": true}, {"formula": "GeS2", "space_group": "P2_1/c", "share_of_atoms": 0.05, "formation_energy_eV_per_atom": -0.402, "structure_is_from": "the Materials Project"}, {"formula": "Ge", "share_of_atoms": 0.017}], "energy_above_that_mixture_meV_per_atom": 9}, "measured": ["The measured enthalpy of formation is −0.369 eV per atom, by electromotive force measurements, taken here to be of the form with space group Cc (quoted by Alverdiyev et al., Azerbaijan Chemical Journal, 2023). A value from equilibria is for the temperatures at which they were measured, unless it has been carried over to 298 K.", "The measured band gap is 1.59 eV, at an unstated temperature, by exciton photoluminescence, on bulk crystals, taken here to be of the form with space group Cc (Aihara et al., Physica Status Solidi (b), 2017).", "The measured standard entropy is 31.72 ± 0.92 J/(K·mol of atoms), by electromotive force measurements (quoted by Alverdiyev et al., Azerbaijan Chemical Journal, 2023).", "A measured enthalpy of formation is usually for about 298 K, and from the elements in their standard states. It includes zero-point motion and the heat that the compound and its elements take up from 0 K, which a calculated formation energy leaves out.", "A measured gap includes the effects of vibrations and of spin–orbit coupling, which usually narrow it, and an optical one is lower again by the exciton's binding. Where the gap is indirect, a value that isn't said to be direct or indirect may be the lowest direct gap.", "Measured: band gap 1.65 eV (powder, 295 K, quantum-efficiency edge).", "Measured: band gap 1.59 eV (exciton photoluminescence).", "Measured: density 4.36 g/cm³.", "Measured: formation enthalpy -213.7 kJ/mol (298 K, EMF)."], "notes_on_the_results": {"notes": ["With a gap as narrow as this crystal's, r²SCAN can put the wrong valley lowest, as it does in Ge.", "Through its 4 S, each Cu shares corners with 7 Cu (Cu–S–Cu 107 to 112°) and 5 Ge. Through its 4 S, Ge shares corners with 10 Cu and 2 Ge (Ge–S–Ge 107°).", "Another structure of this formula, one from the Materials Project in space group Imm2, lies 2 meV per atom above the crystal, which counts as a tie, and has nearly the same volume.", "The relaxed crystal is itself among the listed phases, one from the Materials Project, and the Materials Project or the COD lists a sample in its space group.", "No moments survive from a start with parallel spins.", "The band gap is direct, at Γ."]}, "run_times": {"relaxation_and_ground_state": ["r²SCAN single point, 3 runs (12 atoms): from 10 s (36 k-points, spin-polarised) to 53 s (192 k-points) on 4 vCPUs, summing to 1.8 min.", "r²SCAN relaxation (12 atoms, 100 k-points, 4 steps): 6 s on 16 vCPUs (AMD EPYC).", "r²SCAN single point with band energies (12 atoms, 108 k-points, bands at 193 k-points): 65 s on 16 vCPUs (Intel Xeon).", "r²SCAN single point with band energies (12 atoms, 108 k-points, bands at 20 k-points): 44 s on 4 vCPUs (Intel Xeon).", "Together these used 29 vCPU-minutes."]}}